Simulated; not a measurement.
{"formula": "RbEuZrF7", "space_group": "Cmcm", "property": "electric field gradients and quadrupole couplings", "method": {"name": "r²SCAN", "program": "dft", "known_error": "In our tests on 74 crystals, none a known magnet or with a U, 83 quadrupole couplings lay typically 10% from the measured ones, but small ones can be far off, and in four salts with nearly degenerate d orbitals Fe's Mössbauer splittings were mostly 1.6 to 3 times too large."}, "notes": ["The gradients are for atoms at rest. Vzz is the tensor's principal value of largest size. A coupling is the size of eQVzz/h, for the isotope's tabulated quadrupole moment Q (Stone, IAEA, INDC(NDS)-0833, 2021). A site's number counts its element's sites in the structure's order.", "Spin–orbit coupling is left out, which can move the gradients at and beside Eu. In our tests it moved some heavy elements' by next to nothing, and Bi's in Bi₂Se₃ by over half.", "We haven't compared a gradient at Eu with measurement, so the known error doesn't cover it.", "The gradients are those of the magnetic state, whose order, uneven filling of the orbitals or slight distortion can give a site a gradient or an asymmetry that the structure's symmetry forbids. Where it makes a site's atoms differ, the largest is given. An NQR line leaves out the hyperfine field of that order, which would split it.", "The remaining notes are on the crystal's structure and ground state.", "r²SCAN can make the volume of a compound of divalent Eu 5% too small.", "r²SCAN puts europium's filled 4f states too high, so the real gap may be much wider than r²SCAN's.", "r²SCAN can choose the wrong magnetic order, or give one to a crystal that really has none."], "caution": "Some of these results are doubtful; see the notes after them.", "structure": {"cell": {"a": 7.203, "b": 11.366, "c": 8.781}, "sites": [["Rb", "4a", 0, 0, 0], ["Eu", "4c", 0, 0.3175, 0.25], ["Zr", "4c", 0, 0.7065, 0.25], ["F", "4c", 0, 0.5263, 0.25], ["F", "8f", 0, 0.2799, 0.5198], ["F", "8g", 0.1686, 0.859, 0.25], ["F", "8g", 0.2204, 0.152, 0.25]], "relaxed_in": "r²SCAN", "starting_structure": "a guess, made by putting other elements into another crystal's structure, and relaxing or resizing it with learned potentials"}, "values": {"sites": {"Rb": {"Vzz_1e21_V_per_m2": -4.82, "asymmetry": 0.44, "Vzz_axis": "at 25° to its shortest bond (to F)", "isotope": "87Rb", "quadrupole_coupling_size_MHz": 15.6, "highest_NQR_line_MHz": 8.02}, "Eu": {"Vzz_1e21_V_per_m2": 10.8, "asymmetry": 0.77, "isotope": "151Eu", "quadrupole_coupling_size_MHz": 236, "highest_NQR_line_MHz": 64.8}, "Zr": {"Vzz_1e21_V_per_m2": -2.38, "asymmetry": 0.11, "isotope": "91Zr", "quadrupole_coupling_size_MHz": 10.1, "highest_NQR_line_MHz": 3.03}, "F1": {"Vzz_1e21_V_per_m2": -6.26, "asymmetry": 0.77}, "F2": {"Vzz_1e21_V_per_m2": 3.35, "asymmetry": 0.17}, "F3": {"Vzz_1e21_V_per_m2": 4.23, "asymmetry": 0.92}, "F4": {"Vzz_1e21_V_per_m2": 4.74, "asymmetry": 0.9}}}, "ground_state": {"method": "r²SCAN", "program": "dft", "energy_above_hull_meV_per_atom": 23, "magnetic_order": "ferromagnetic", "kind_of_order_is_decided_in_this_method": false}, "notes_on_the_results": {"notes": ["Where the asymmetry is near 1, Vzz's sign and axis say little.", "The remaining notes are on the crystal's structure and ground state.", "The magnetic order is undecided, since the lowest states are too close to rank with confidence."]}, "run_times": {"this_property": ["r²SCAN single point with electric field gradients (20 atoms, 180 k-points, spin-polarised): 65 s on 16 vCPUs (Intel Xeon)."]}}